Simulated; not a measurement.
{"step": "cyclo[CH(SiI3)CHCHCHCH]* → (Cp)* + SiI3*", "abbreviations": {"Cp": "cyclopentadienyl, C5H5"}, "face": "NiSi₂(111)", "about": "Part of a network of reactions for the thermal atomic layer deposition of NiSi2 on itself. The slab was cut from the crystal at rev-vdW-DF2's lattice (a = 5.437 Å), and is 10.9 Å thick, with its lowest 50% of atoms held and Si outermost. In rev-vdW-DF2 it had the lowest surface energy of 18 endings of 9 low-index faces that aren't polar, each in its smallest cell, at chemical potentials midway between those of the film's equilibria with its two neighbouring solids. In rev-vdW-DF2's tests of this slab with Cl, CO and an adatom, a finer k-mesh than the energies' moved an energy of adsorption by up to 0.02 eV (2.5%), a wider cell (where the site was the same) by 0.009 eV (1.1%), and more held layers by 0.01 eV (1.2%), where the percentages are of those energies' mean size.", "method": "Plane-wave PAW DFT in our DFT code. rev-vdW-DF2 made the structures and vibrations, from starts that learned potentials proposed, and r²SCAN+rVV10, optB88-vdW and RPBE are single points on those structures. optB88-vdW is close kin to rev-vdW-DF2, so their agreement shows little, and RPBE has no dispersion, so it binds large fragments too weakly. A star marks what is adsorbed. Each fragment is alone in its cell on a clean face, where a film that grows is crowded and rough. Energies are electronic, with no zero-point energy unless they say so. The slab is Ni36Si72, with its lowest 54 atoms held, in a cell of 1.15 nm² by 30 Å, with a dipole correction. Its k-mesh is 2×2 shifted for structures and 3×3 shifted for energies, which are extrapolated from a Gaussian smearing of 0.2 eV. Each energy had a search for lower electronic states. rev-vdW-DF2's also tested for a magnet, and the other methods have spin only where it found one. Wavenumbers are with the slab held still, so by the reduced mass the stretch of a bond to one of its atoms is too low, by up to about half where that atom is much the lighter. Reactants and products are each at their lowest found, and apart, from runs that aren't among those timed here. For a metal complex that any cycle doses, a whole silane, H2, O2, O3 and N2O, that is only among the forms in which it lands from the gas. Free molecules and solids were relaxed in rev-vdW-DF2 too, in cells and meshes of their own, and each method has one cutoff for them and the slab. Atoms count as bonded within 1.22 times the sum of their covalent radii plus 0.1 Å, and hollows of different stacking aren't told apart.", "search": "The learned potential PET-MAD began 18 scans and 40 guesses with the bonds half made, and refined the lowest, which it also tried at 24 other places. Another learned potential climbed from 32 copies of the lowest tops. DFT tried 3 of the lowest paths, and a lower one may exist. Moves between sites and conformers are taken to be faster than the step. One calculator jumped between all these structures, which is the likely cause of any warning on its trajectory's energy.", "known_errors": ["Against 15 barriers of small molecules on Ru, Rh, Ir and NiAl, derived from measurements (three are those of functionals that match molecular beams, one of them RPBE), the mean absolute error was 0.41 eV (46% of the mean size) in rev-vdW-DF2, 0.50 (55%) in r²SCAN+rVV10, 0.35 (39%) in optB88-vdW and 0.16 (18%) in RPBE. On average rev-vdW-DF2 put the 7 from the gas 0.56 eV (77%) too low, the 5 splittings on the surface 0.29 eV (31%) too low and the 3 recombinations 0.28 eV (22%) too high. In rev-vdW-DF2, 29 differences between them of over 0.2 eV (0.87 on average) were 58% off, and 86% had the right sign. So rev-vdW-DF2 missed our pass mark (0.2 eV and 25%, with differences under 50% off and 85% right in sign). RPBE met it. Trends between faces are barely tested. No measured case had a halogen, a precursor or a large ligand, or was on Mo or a silicide.", "A random 162 steps were searched again on PET-MAD alone, about three times as hard and from another seed. In rev-vdW-DF2 its top was over 0.1 eV lower (about 14% of a typical barrier) in 24, and that much higher in 11. Only 10 of the lower ones were converged saddles that lead to the products, and those were at most 0.5 eV lower.", "As a test of the program alone, VASP made r²SCAN+rVV10 single points on the same structures for 1099 steps of smaller fragments without spin. Its barriers differed from our DFT code's by a mean 0.004 eV (0.6% of their mean size), and by at most 0.03."], "outcome": "The top is a saddle that was converged on DFT's forces, with a negative curvature along its mode. DFT relaxations from its two sides gave the structures before and after it. Those could stop at 0.05 eV/Å, so either may be a shelf and no true minimum.", "top_above_the_reactants_eV": {"rev-vdW-DF2": 1.42, "r²SCAN+rVV10": 1.73, "optB88-vdW": 1.37, "RPBE": 1.33, "range": "0.40 eV, 27% of their mean size (0.36 eV without RPBE)"}, "top_above_the_free_molecule_eV": {"rev-vdW-DF2": -0.27, "r²SCAN+rVV10": -0.1, "optB88-vdW": -0.43, "RPBE": 1.21, "range": "1.64 eV, 326% of their mean size (0.33 eV without RPBE)", "signs": "differ, but only by RPBE's"}, "reaction_energy_eV": {"rev-vdW-DF2": -0.33, "r²SCAN+rVV10": -0.3, "optB88-vdW": -0.37, "RPBE": -0.36, "range": "0.07 eV, 21% of their mean size (0.07 eV without RPBE)", "signs": "agree"}, "rates": {"about": "By transition-state theory, at kT/h over the highest in free energy of the top and the two sides, with no tunnelling, diffusion or count of equivalent paths. Where two fragments meet, a constant is per site, and is to be multiplied by both coverages. The adsorbate's atoms vibrate harmonically on a rigid slab, with imaginary modes and those under 50 cm⁻¹ raised to that, which understates the entropy of what is loosely bound.", "°C": [200, 300, 400], "forward": {"rev-vdW-DF2_zero_point_change_to_the_top_eV": -0.05, "rev-vdW-DF2_prefactor_over_the_top_at_300_°C_per_s": "1.9e+14", "log10_rate_constant_per_s": {"rev-vdW-DF2": [-0.4, 2.3, 4.1], "r²SCAN+rVV10": [-3.8, -0.5, 1.8], "optB88-vdW": [0.1, 2.7, 4.5], "RPBE": [0.5, 3.0, 4.8], "range": [4.3, 3.5, 3.0], "range_without_RPBE": [3.9, 3.2, 2.7]}}, "backward": {"rev-vdW-DF2_zero_point_change_to_the_top_eV": -0.03, "rev-vdW-DF2_prefactor_over_the_top_at_300_°C_per_s": "3.2e+12", "log10_rate_constant_per_s": {"rev-vdW-DF2": [-5.9, -2.6, -0.4], "r²SCAN+rVV10": [-8.9, -5.1, -2.5], "optB88-vdW": [-5.7, -2.5, -0.3], "RPBE": [-5.2, -2.1, 0.1], "range": [3.7, 3.0, 2.6], "range_without_RPBE": [3.2, 2.6, 2.2]}}, "from_the_gas": {"about": "Of an ideal gas that is trapped at every collision, and then either leaves or takes this step, on 15 sites a nm².", "collisions_per_site_and_s_at_10_Pa": [3700.0, 3400.0, 3100.0], "log10_chance_per_collision": {"rev-vdW-DF2": [-3.0, -3.4, -3.6], "r²SCAN+rVV10": [-4.8, -4.8, -4.8], "optB88-vdW": [-1.3, -1.9, -2.4], "RPBE": [-18.8, -16.4, -14.6], "range": [17.5, 14.5, 12.2], "range_without_RPBE": [3.5, 2.9, 2.4]}}}, "in_rev-vdW-DF2": {"apart": {"cyclo[CH(SiI3)CHCHCHCH]*": "C to 1 Si (×2)", "(Cp)*": "C to 1 Si", "SiI3*": "Si to 1 Si"}, "along_the_path": {"before": {"eV_against_the_top_on_the_structures_mesh": -0.67, "parting_Si2–C5_Å": 1.92, "bonded": "C to 1 Si"}, "top": {"eV_against_the_top_on_the_structures_mesh": 0.0, "parting_Si2–C5_Å": 2.44, "bonded": "I to 1 Si; C to 1 Si"}, "after": {"eV_against_the_top_on_the_structures_mesh": -0.66, "parting_Si2–C5_Å": 4.51, "bonded": "I to 1 Si (×2); C to 1 Si"}}, "at_the_top": {"bonds_to_the_slab_Å": {"I1–Si(s)": [2.73], "C13–Si(s)": [2.02]}, "own_bonds_Å": {"I1–Si2": 2.77, "Si2–I3": 2.57, "Si2–I4": 2.55, "C5–C7": 1.4, "C7–C9": 1.43, "C9–C11": 1.38, "C5–C13": 1.49, "C11–C13": 1.47}, "bader_charge_e": -0.74, "bader_charges_e": {"I1": -0.3, "Si2": 0.89, "I3": -0.41, "I4": -0.39, "C5": -0.15, "C7": -0.04, "C9": -0.03, "C11": -0.05, "C13": -0.5}, "work_function_eV": {"clean": 4.74, "with_it": 5.14}, "largest_move_of_a_slab_atom_Å": 0.08, "wavenumbers_cm-1": "59i 9 15 24 27 37 50 56 62 71 86 119 153 184 230 255 268 305 544 603 732 785 797 816 888 904 906 972 996 1043 1046 1087 1213 1262 1340 1380 1462 2987 3001 3111 3122 3138", "structure_Å": "I1 0.00 0.00 2.68; Si2 -1.73 -1.59 4.15; I3 -0.72 -3.89 3.58; I4 -1.08 -1.12 6.57; C5 -3.41 -1.76 2.37; H6 -2.47 -2.01 1.85; C7 -4.35 -2.71 2.77; H8 -4.15 -3.77 2.94; C9 -5.61 -2.07 2.95; H10 -6.52 -2.55 3.32; C11 -5.50 -0.74 2.60; H12 -6.28 0.02 2.66; C13 -4.14 -0.49 2.09; H14 -3.67 0.47 2.32; Si(s) -0.43 -0.41 0.02; Si(s) -4.26 -0.44 0.08"}}, "notes": ["cyclo[CH(SiI3)CHCHCHCH]* is taken as it lands from the gas, with no full bond from its Si to the slab. A form with one may be much lower, and may be the one in which it lands on another face."], "run_times": ["a search for a fragment's poses with the learned potential PET-MAD (122 atoms): 1,212 s on 16 vCPUs (AMD EPYC).", "a search for a step's saddles with the learned potential PET-MAD (122 atoms): 2,698 s on 16 vCPUs (AMD EPYC).", "rev-vdW-DF2 search for a saddle and its ends in our DFT code, with the learned potential PET-MAD choosing the steps, 2 runs (122 atoms): 1,454 to 2,180 s each on 16 vCPUs (AMD EPYC, Intel Xeon).", "rev-vdW-DF2 relaxation of a slab in our DFT code (108 atoms): 33 s on 16 vCPUs (AMD EPYC).", "rev-vdW-DF2 single point on a slab in our DFT code, with a search for lower electronic states, 3 runs (108 to 122 atoms): 26 to 1,419 s each on 16 vCPUs (AMD EPYC, Intel Xeon).", "r²SCAN+rVV10 single point on a slab in our DFT code, with a search for lower electronic states, 2 runs (108 to 122 atoms): 154 to 182 s each on 16 vCPUs (AMD EPYC).", "optB88-vdW single point on a slab in our DFT code, with a search for lower electronic states, 2 runs (108 to 122 atoms): 47 to 75 s each on 16 vCPUs (AMD EPYC).", "RPBE single point on a slab in our DFT code, with a search for lower electronic states, 2 runs (108 to 122 atoms): 34 to 130 s each on 16 vCPUs (AMD EPYC, Intel Xeon).", "searches for saddles and their ends with a learned potential, and not DFT (122 atoms): 37 s on one shared H100.", "rev-vdW-DF2 force constants of an adsorbate by finite differences in our DFT code, 3 runs (122 atoms): 486 to 570 s each on 16 vCPUs (AMD EPYC)."]}